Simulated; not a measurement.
{"reaction": "RuF3 + NH3 → RuF2(NH2) + HF", "what": "Exchange of F in ruthenium trifluoride with NH3, in the gas", "ligands": {"NH2": "amido"}, "about": "Each species is calculated as one uncharged molecule in vacuum, in its lowest form found, whatever its form in a real solid, liquid or vapour. Molecules are chosen to fill series, and some have never been made.", "series": ["Exchange of F in MF3 with NH3, in the gas", "Exchange of X in RuX3 with NH3, in the gas", "Exchange of F in RuF3 with a co-reactant, in the gas"], "method": {"program": "The DFT code, in Gaussian basis sets, with all electrons and scalar relativity (X2C).", "structures": "Shapes, conformers and spins were searched with the learned potential OrbMol-v2. The lowest few of each spin were then relaxed in PBE0-D3(BJ), which also gave the harmonic vibrations. That used x2c-TZVPPall on C and H, and the energies' basis on other atoms.", "energies": "Single points on those structures, each with a search for lower electronic states, in x2c-TZVPPall (quadruple zeta from K on) with added diffuse functions, and with no counterpoise correction. Open shells are unrestricted, and so is a singlet where that lowers it. Each species has the spin that is lowest in ωB97M-V, which is the main method. ωB97M(2) is a double hybrid. Its second-order term can fail badly for a partly filled d shell, above all in the first row.", "CCSD(T)": "On restricted Hartree–Fock orbitals, in x2c-TZVPPall, plus MP2's change on going to x2c-QZVPPall with added diffuse functions. Hf to Hg instead have cc-pwCVTZ-PP and cc-pwCVQZ-PP, with core potentials. The valence is correlated, with any shells just under it, and the rest is frozen. It isn't extrapolated to a complete basis. Where CCSD(T)'s reference wasn't Hartree–Fock's lowest determinant, both runs of MP2 kept that reference, by maximum overlap. ", "thermal_terms": "An ideal gas at 1 bar, of rigid rotors with PBE0-D3(BJ)'s unscaled harmonic vibrations. The entropy of modes under about 100 cm⁻¹ is damped by Grimme's formula. Only one conformer counts, so entropies and free energies of floppy molecules are rough. All the methods share these terms, and the spin–orbit shift.", "charges_and_bond_orders": "Intrinsic charges and spin populations come from the DFT code's own form of intrinsic atomic orbitals, and bond orders are Wiberg–Mayer indices in similar orbitals.", "spin_orbit_coupling": "Its shift is that of self-consistent two-component PBE0, in a triple-zeta basis with spin–orbit core potentials on heavy atoms. A light degenerate radical has its first-order lowering instead, and a free F, Cl or Br atom has its hydride's shift plus that lowering (an atom's from the DFT code's built-in PBE atom)."}, "check_against_measurements": "This reaction counts as unchecked, as the check had too few cases like it. On 30 measured exchange enthalpies (nearly all the mean, per ligand, of replacing all of a centre's halides, methyls or hydrides with HF or water), ωB97M-V is off by a mean of 5 kJ/mol (11%), and passes the marks that were set beforehand.", "check_of_the_search": "Of 139 random reactions that were searched again, with 2.5 times the effort and other random starts, 0 of 263 species and 2 of 32 saddles came out over 4 kJ/mol lower. The largest fall in a barrier was 41 kJ/mol (13%). The reaction enthalpies moved by a mean of 0.1 kJ/mol (0.04%). That leaves out 1 whose repeat hadn't ended.", "doubts": ["Some of these results are doubtful; see the notes after them."], "products_less_reactants": {"enthalpy_at_298_K_kJ_per_mol": {"ωB97M-V": -14.8, "PBE0-D3(BJ)": -15.5, "r²SCAN-D4": -11.1, "ωB97M(2)": -27.5, "CCSD(T)": -33.8}, "agreement": "The 5 values agree on its sign. They span 23 kJ/mol, or 153% of ωB97M-V's.", "its_parts_kJ_per_mol": {"ωB97M-V electronic energy": -11.9, "spin–orbit shift": -0.8, "PBE0-D3(BJ) zero-point energy": -1.6, "heating to 298 K": -0.5}, "PBE0-D3(BJ)_entropy_at_298_K_J_per_mol_K": -22, "ωB97M-V_Gibbs_energy_at_1_bar_kJ_per_mol": {"298 K": -8, "500 K": -4, "700 K": -1}, "D3(BJ)_dispersion's_part_of_PBE0's_value_kJ_per_mol": -2.7}, "barrier": {"path": "One step, in the reactant's spin, in which one molecule of the co-reactant binds to the centre, and passes a hydrogen to the leaving ligand's donor atom. No other mechanism was searched, and one may be faster. No saddle in the product's spin was searched, nor the crossing to it, so the real rate may be higher or lower by powers of ten. Any complex of the two reactants isn't calculated here. Where a Lewis acid meets a base such as NH3 or H2O, the barrier from their complex can be higher by 100 kJ/mol or more.", "search": "It's the lowest found in 16 tries with the learned potential OrbMol-v2, refined in PBE0-D3(BJ). It was followed downhill to both sides in PBE0-D3(BJ) too.", "check_against_measurements": "This kind of step is unchecked, as the check had no such case. A check on 9 measured activation energies (of β-hydride elimination from alkyls of B, Al and Ga, and of the decay of SiH4, Si2H6 and GeH4) missed its marks, as only 5 gave a saddle in PBE0. With ωB97M-V added for such saddles, 9 of the same cases give one, and ωB97M-V is off by a mean of 10 kJ/mol (6.3%), and most on Si2H6, whose saddle lies under its products. Its changes between like molecules are 83% off, and too few are clear for a verdict.", "notes": ["The saddle lies below the separate reactants, which first bind to each other.", "The saddle is a quartet, and leads to products of that spin or to their complex. Reaching the doublet product needs a change of spin, and a saddle in that spin may lie lower.", "In enthalpy the saddle lies below the separate products, so parting those takes more than this barrier."], "from_the_separate_reactants_to_the_saddle_without_tunnelling": {"enthalpy_at_298_K_kJ_per_mol": {"ωB97M-V": -45.5, "PBE0-D3(BJ)": -52.6, "r²SCAN-D4": -53.6, "ωB97M(2)": -43.6, "CCSD(T)": -51.5}, "agreement": "The 5 values agree on its sign. They span 10 kJ/mol, or 22% of ωB97M-V's.", "its_parts_kJ_per_mol": {"ωB97M-V electronic energy": -40.0, "spin–orbit shift": 0.6, "PBE0-D3(BJ) zero-point energy": -0.8, "heating to 298 K": -5.3}, "PBE0-D3(BJ)_entropy_at_298_K_J_per_mol_K": -152, "ωB97M-V_Gibbs_energy_at_1_bar_kJ_per_mol": {"298 K": 0, "500 K": 31, "700 K": 62}, "D3(BJ)_dispersion's_part_of_PBE0's_value_kJ_per_mol": -7.1}, "saddle_in_PBE0-D3(BJ)": {"imaginary_wavenumber_cm⁻¹": 415, "breaking": [{"bond": "N–H", "length_Å": 1.337, "order": 0.42}, {"bond": "Ru–F", "length_Å": 2.332, "order": 0.2}], "forming": [{"bond": "F–H", "length_Å": 1.098, "order": 0.41}, {"bond": "Ru–N", "length_Å": 2.017, "order": 0.79}], "moving_hydrogen's_intrinsic_charge_e": 0.39, "centre's_intrinsic_charge_e": 1.42, "atoms_Å": "Ru 0.000 0.000 0.000; F 0.519 1.438 -1.761; F 1.672 0.067 0.788; F -1.802 -0.130 -0.395; N 0.629 -0.889 -1.698; H 0.681 0.395 -2.063; H 1.481 -1.416 -1.551; H -0.079 -1.504 -2.083"}}, "rates": {"method": "Transition-state theory for this one path, with no tunnelling or recrossing, for a free precursor molecule in 100 Pa of the co-reactant. It's capped where the step or its reverse would outrun the collisions of hard spheres 5 Å across. Where the two bind by over about 90 kJ/mol, most of the precursor can be held as their complex, and reacts more slowly than this. No saddle in the product's spin was searched, nor the crossing to it, so the real rate may be higher or lower by powers of ten. It's the forward rate alone, in the high-pressure limit, so a small molecule at a reactor's pressure can be far slower, and a surface far faster. The rates aren't checked against measurements, and an error of 10 kJ/mol changes one 8-fold at 300 °C. The methods share their entropies, whose error can be tenfold too, and isn't in the spread.", "200 °C": {"log10_of_the_rate_per_s": {"ωB97M-V": 7.0, "PBE0-D3(BJ)": 7.0, "r²SCAN-D4": 7.0, "ωB97M(2)": 6.8, "CCSD(T)": 7.0}, "spread_across_methods_in_powers_of_ten": 0.2, "at the cap that the reactants' meeting sets": ["ωB97M-V", "PBE0-D3(BJ)", "r²SCAN-D4", "CCSD(T)"]}, "300 °C": {"log10_of_the_rate_per_s": {"ωB97M-V": 6.2, "PBE0-D3(BJ)": 6.9, "r²SCAN-D4": 6.9, "ωB97M(2)": 6.0, "CCSD(T)": 6.7}, "spread_across_methods_in_powers_of_ten": 0.8, "in_ωB97M-V": {"set_by": "the saddle", "ΔH_kJ_per_mol": -45, "log10_of_the_prefactor_of_exp(−ΔH/RT)_per_s": 2.1}}, "400 °C": {"log10_of_the_rate_per_s": {"ωB97M-V": 5.6, "PBE0-D3(BJ)": 6.2, "r²SCAN-D4": 6.3, "ωB97M(2)": 5.5, "CCSD(T)": 6.1}, "spread_across_methods_in_powers_of_ten": 0.8, "in_ωB97M-V": {"set_by": "the saddle", "ΔH_kJ_per_mol": -44, "log10_of_the_prefactor_of_exp(−ΔH/RT)_per_s": 2.2}}}, "species": [{"species": "RuF3", "name": "ruthenium trifluoride", "formula": "F3Ru", "spin": "quartet", "⟨S²⟩_in_ωB97M-V": 3.758, "spins_tried": ["doublet", "quartet", "sextet"], "electronic_energies_of_other_low_spins_over_this_one_kJ_per_mol": {"doublet": {"ωB97M-V": 34.8, "PBE0-D3(BJ)": 48.3, "r²SCAN-D4": 55.3, "ωB97M(2)": 33.1}}, "starts_relaxed": {"by the learned potential": 54, "by DFT, until clearly higher": 15}, "in_PBE0-D3(BJ)": {"bonds_to_the_centre": [{"ligand": "F", "count": 1, "distances_Å": {"Ru–F": 1.857}, "bond_order": 0.76, "relaxed_force_constant_N_per_m": 408, "ligand's_intrinsic_charge_e": -0.5}, {"ligand": "F", "count": 2, "distances_Å": {"Ru–F": 1.842}, "bond_order": 0.71, "relaxed_force_constant_N_per_m": 435, "ligand's_intrinsic_charge_e": -0.53}], "angles_degrees": {"F–Ru–F": [98, 163]}, "centre's_charge_e": {"intrinsic": 1.57, "Bader": 1.77}, "centre's_intrinsic_spin_population": 2.6, "dipole_moment_D": 2.51, "highest_filled_level_eV": -8.29, "orbital_gap_eV": 3.76, "zero_point_energy_kJ_per_mol": 15.0, "entropy_at_298_K_J_per_mol_K": 321, "strongest_harmonic_infrared_bands_[cm⁻¹,km/mol]": [[144, 18], [194, 13], [645, 77], [678, 16], [700, 289]], "atoms_Å": "Ru 0.000 0.000 0.000; F 0.386 1.091 -1.453; F 1.616 0.137 0.873; F -1.727 -0.450 -0.456"}}, {"species": "NH3", "name": "ammonia", "formula": "H3N", "smiles": "N", "spin": "singlet"}, {"species": "RuF2(NH2)", "name": "amidodifluororuthenium", "formula": "H2F2NRu", "spin": "doublet", "⟨S²⟩_in_ωB97M-V": 0.756, "spins_tried": ["doublet", "quartet", "sextet"], "electronic_energies_of_other_low_spins_over_this_one_kJ_per_mol": {"quartet": {"ωB97M-V": 10.5, "PBE0-D3(BJ)": 2.6, "r²SCAN-D4": 8.3, "ωB97M(2)": 19.5}}, "starts_relaxed": {"by the learned potential": 58, "by DFT, until clearly higher": 15}, "in_PBE0-D3(BJ)": {"bonds_to_the_centre": [{"ligand": "F", "count": 2, "distances_Å": {"Ru–F": 1.819}, "bond_order": 0.72, "relaxed_force_constant_N_per_m": 420, "ligand's_intrinsic_charge_e": -0.5}, {"ligand": "NH2", "count": 1, "distances_Å": {"Ru–N": 1.798}, "bond_order": 1.3, "relaxed_force_constant_N_per_m": 497, "ligand's_intrinsic_charge_e": -0.08}], "angles_degrees": {"F–Ru–F": [136], "F–Ru–N": [112]}, "centre's_charge_e": {"intrinsic": 1.09, "Bader": 1.4}, "centre's_intrinsic_spin_population": 0.95, "dipole_moment_D": 3.25, "highest_filled_level_eV": -6.56, "orbital_gap_eV": 3.59, "zero_point_energy_kJ_per_mol": 79.2, "entropy_at_298_K_J_per_mol_K": 318, "strongest_harmonic_infrared_bands_[cm⁻¹,km/mol]": [[618, 43], [646, 88], [698, 298], [784, 38], [3504, 39]], "atoms_Å": "Ru 0.000 0.000 0.000; F 0.355 -1.778 -0.147; F 0.803 1.541 -0.540; N -1.522 0.312 0.904; H -1.552 0.435 1.909; H -2.427 0.381 0.453"}}, {"species": "HF", "name": "hydrogen fluoride", "formula": "HF", "smiles": "F", "spin": "singlet"}], "notes_on_the_results": {"doubts": ["In ωB97M-V the quartet of RuF2(NH2) is only 10 kJ/mol higher, which is too little to be sure of its spin.", "The DFT code warned of RuF2(NH2) in CCSD(T) (reference not lowest), so that method's value is less sure."]}, "run_times": ["search over shapes, conformers and spins, with the learned potential OrbMol-v2, 4 runs (2 to 6 atoms): 10 to 54 s each on 4 vCPUs (AMD EPYC).", "PBE0-D3(BJ) relaxations and vibrations, in the DFT code, 4 runs (2 to 6 atoms): 4 to 1,503 s each on 4 vCPUs (AMD EPYC).", "single points in four functionals, with PBE0's charges and bond orders, in the DFT code, 7 runs (2 to 8 atoms): 9 to 144 s each on 4 vCPUs (AMD EPYC).", "PBE0 single points without and with spin–orbit coupling, in the DFT code, 5 runs (2 to 8 atoms): 3 to 61 s each on 4 vCPUs (AMD EPYC).", "CCSD(T) in a triple-zeta basis, and MP2 in a quadruple-zeta one, in the DFT code, 4 runs (4 to 8 atoms): 167 to 573 s each on 8 vCPUs (AMD EPYC, Intel Xeon).", "CCSD(T) in a triple-zeta basis, and MP2 in a quadruple-zeta one, in the DFT code, 2 runs (2 to 4 atoms): 3 s each on 4 vCPUs (AMD EPYC).", "search for the saddle point, with the learned potential OrbMol-v2 (8 atoms): 63 s on 4 vCPUs (AMD EPYC).", "PBE0-D3(BJ) saddle search and vibrations, in the DFT code (8 atoms): 533 s on 4 vCPUs (AMD EPYC)."]}